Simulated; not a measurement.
{"formula": "SrAgScTe3", "space_group": "Pnma", "property": "refractive index and optical absorption", "method": {"name": "r²SCAN+rVV10 by independent particles, moved to HSE06's gap, without excitons, local fields, phonons or spin–orbit coupling", "program": "dft", "known_error": "In our tests on 54 crystals with direct gaps over 1.2 eV, it missed the refractive index measured below the gap by 3% on average, while Abbe numbers were about a quarter too high, and absorption near the edge was often only half the measured."}, "notes": ["If p, d or f levels of Te form a band edge, spin–orbit coupling mixes them, which can brighten a weak or forbidden transition, though not one that parity forbids, and can shrink the spread between polarisations.", "The onsets share the error of HSE06's gap. In our tests on 80 compounds of Cu or Ag, HSE06 missed the measured gap by 0.35 eV on average, and was usually too narrow.", "The remaining notes are on the crystal's structure and ground state.", "r²SCAN+rVV10 puts Cu's and Ag's filled d levels too high, so such a compound's gap is typically 0.6 to 1.1 eV too narrow, and can close.", "With spin–orbit coupling a gap in r²SCAN+rVV10 is usually too narrow, so it needn't be nearer the real one than the gap without."], "caution": "Some of these results are doubtful; see the notes after them.", "structure": {"cell": {"a": 14.368, "b": 4.301, "c": 11.276}, "sites": [["Ag", "4c", 0.0075, 0.25, 0.0859], ["Sr", "4c", 0.2756, 0.25, 0.5511], ["Sc", "4c", 0.4871, 0.25, 0.8296], ["Te", "4c", 0.1172, 0.25, 0.8683], ["Te", "4c", 0.1451, 0.25, 0.2616], ["Te", "4c", 0.3987, 0.25, 0.0643]], "relaxed_in": "r²SCAN+rVV10", "starting_structure": "a calculated one from the Open Quantum Materials Database"}, "values": {"refractive_index_at_long_wavelengths": 2.98, "electronic_permittivity": 8.89, "refractive_index_at_589_nm": 3.58, "refractive_index_at_589_nm_by_polarisation": {"along a": 3.49, "along b": 3.51, "along c": 3.74}, "birefringence_at_long_wavelengths": 0.085, "birefringence_at_589_nm": 0.249, "abbe_number": null, "onset_of_direct_absorption_at_1_per_μm_eV": 1.53, "onset_above_band_gap_eV": 0.39, "onset_of_direct_absorption_at_10_per_μm_eV": 2.33, "direct_absorption_at_589_nm_per_μm": 3.7, "efficiency_of_an_ideal_solar_cell_0.5_μm_thick_by_direct_absorption_percent": 23.2}, "ground_state": {"method": "r²SCAN+rVV10", "program": "dft", "energy_above_hull_meV_per_atom": 0, "magnetic_order": "none"}, "notes_on_the_results": {"notes": ["Every transition is moved up by 0.42 eV, which makes the least direct gap 1.14 eV, as in HSE06. That is also its band gap.", "The transition across r²SCAN+rVV10's least direct gap, at Γ, is forbidden or nearly so: its Kane energy 2|p|²/m is under 0.01 eV. The first transition at that point whose mean Kane energy is 1 eV or more lies 1.25 eV higher.", "Direct absorption that is under 1 per μm, but can still matter in a thick piece, begins at the least direct gap of 1.14 eV.", "Some polarisation reaches 1 per μm at 1.36 eV, and at 1.75 eV all of them do, a spread of 0.39 eV. By axis, it is first reached at 1.75 eV along a, 1.36 eV along b and 1.68 eV along c.", "Up to 8 eV, the mean ε₂, smoothed by 0.1 eV, has peaks of 10 at 3.1 eV and 10 at 4.5 eV.", "Light of 589 nm lies above the direct gap, so the index there is the real part of a complex one, which we haven't tested and which can change fast with the wavelength. The mean index rises by 0.2705 from 656 to 486 nm, for an Abbe number of 9.6, which doesn't count, since the crystal absorbs at or near those wavelengths.", "Sunlight (AM1.5G) offers 42.7 mA/cm² above the band gap of 1.14 eV, of which a film 500 nm thick on a mirror, with no reflection at its front, absorbs 29.9. With only the radiative loss of a perfect absorber with that gap, a film's efficiency would be 23.2%.", "Spin–orbit coupling, which is left out, narrows the least direct gap by 0.19 eV, and may move the onsets by as much. The absorption at 589 nm could then be much stronger.", "The remaining notes are on the crystal's structure and ground state.", "The ground state's band edges weren't searched for again with spin–orbit coupling, so its gap with that may be too wide."]}, "run_times": {"this_property": ["HSE06 single point with band energies (24 atoms, 12 k-points, bands at 2 k-points): 44 s on 32 vCPUs (AMD EPYC).", "HSE06 single point (24 atoms, 12 k-points): 33 s on 32 vCPUs (AMD EPYC).", "r²SCAN+rVV10 single point with independent-particle optics (24 atoms, 60 k-points, 30-point k-mesh for the optics, 339 bands, k·p interpolation between the k-points): 96 s on 16 vCPUs (AMD EPYC).", "r²SCAN+rVV10 single point with independent-particle optics (24 atoms, 60 k-points, 1 k-point for the optics, 78 empty bands): 39 s on 16 vCPUs (AMD EPYC).", "Together these used 77 vCPU-minutes."]}}